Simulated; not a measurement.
{"formula": "Cs2AgSe6", "space_group": "P-1", "property": "electric field gradients and quadrupole couplings", "method": {"name": "r²SCAN+rVV10", "program": "dft", "known_error": "In our tests on 74 crystals, 83 quadrupole couplings of various elements lay typically 10% from the measured ones, and within 25% four times in five, though small ones can be far off."}, "notes": ["The gradients are for atoms at rest. Vzz is the tensor's principal value of largest size. A coupling is the size of eQVzz/h, for the isotope's tabulated quadrupole moment Q (Stone, IAEA, INDC(NDS)-0833, 2021). A site's number counts its element's sites in the structure's order."], "caution": "Some of these results are doubtful; see the notes after them.", "structure": {"cell": {"a": 6.697, "b": 6.817, "c": 7.256, "alpha": 83.91, "beta": 83.22, "gamma": 64.74}, "sites": [["Cs", "2i", 0.3382, 0.2895, 0.6528], ["Ag", "1a", 0, 0, 0], ["Se", "2i", 0.1024, 0.1269, 0.2848], ["Se", "2i", 0.2388, 0.3781, 0.1405], ["Se", "2i", 0.3788, 0.7512, 0.8119]], "relaxed_in": "r²SCAN+rVV10", "starting_structure": "a calculated one from the Alexandria database"}, "values": {"sites": {"Cs": {"Vzz_1e21_V_per_m2": -3.22, "asymmetry": 0.81, "Vzz_axis": "at 25° to its shortest bond (to Se)", "isotope": "133Cs", "quadrupole_coupling_size_MHz": 0.267, "highest_NQR_line_MHz": 0.053}, "Ag": {"Vzz_1e21_V_per_m2": 13.2, "asymmetry": 0.36}, "Se1": {"Vzz_1e21_V_per_m2": 45.8, "asymmetry": 0.55}, "Se2": {"Vzz_1e21_V_per_m2": -49.2, "asymmetry": 0.63}, "Se3": {"Vzz_1e21_V_per_m2": 56.9, "asymmetry": 0.36}}}, "ground_state": {"method": "r²SCAN+rVV10", "program": "dft", "energy_above_hull_meV_per_atom": 41, "magnetic_order": "none"}, "notes_on_the_results": {"notes": ["At Ag, Se1, Se2 and Se3, a coarser mesh of k-points may change the gradient by up to a quarter, or by 0.04 × 10²¹ V/m² where it is small.", "Where the asymmetry is near 1, Vzz's sign and axis say little."]}, "run_times": {"this_property": ["r²SCAN+rVV10 single point with electric field gradients, 2 runs (9 atoms): 56 s (700 k-points) and 1.7 min (1,440 k-points) on 16 vCPUs (Intel Xeon)."]}}